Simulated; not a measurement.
{"material": "Y₅Sn₃ on GaP(001)", "family": "metallic compounds on III–V and II–VI semiconductors", "design": {"semiconductor": "GaP", "face": "(001)", "contact": "Y5Sn3"}, "name": "Y₅Sn₃ on GaP(001)", "semiconductor": "GaP", "semiconductor_face": "(001)", "contact": "Y5Sn3", "contact_structure": "relaxed from COD 1527516", "contact_space_group": "P6_3/mcm", "spin": "none, so any magnetic order is left out", "terminating_element": null, "segregated_element": null, "method": "Periodic cells of alternating semiconductor and contact, each with two interfaces and its own orientation of the contact, which takes the strain. The learned potential PET-MAD chose each cell's endings and arrangement. Our DFT code then relaxed all but the semiconductor's middle in r²SCAN (PAW, 480 eV). A barrier joins r²SCAN's Fermi level to the bulk's HSE06 band edges through the electrostatic potential in that middle, with spin–orbit coupling in the valence edge. It and the interface energy are means of the cell's two interfaces. The interface energy is against the bulk semiconductor and the strained contact, whose strain energy is the learned potential's, at the chemical potentials given, which are in the middle of any range that is left free, and against the pure element for any added atoms. That with no reservoir has each cell at the potentials that favour it least, of those that the two crystals allow. A relaxation has settled once its forces are under 0.12 eV/Å and the next step promises under 0.03 eV, or once they are under 0.35 eV/Å and two steps have gained under 0.03 eV.", "check_against_measurements": {"summary": "This method failed its comparison with measurements on such contacts. Against 47 published barriers of cleanly laid contacts on III–V crystals, nearly all pure metals and two on an antimony-covered face, it was 0.30 eV off (root mean square), and 0.19 eV too low on average. The difference between two contacts on one crystal was 0.22 eV off, which is worse than the 0.17 eV of predicting none, though the difference between two semiconductors under one metal did beat that. These compounds, the ordered alloys and interface energies are unchecked. So these values are this method's, and aren't known to be a real contact's.", "properties": {}}, "notes": ["every interface is clean and at 0 K; the search lets the outer 3 to 4 Å of each crystal mix, which for a reactive metal can take up most or all of the contact, as that may be only 11 Å thick", "the search is short and can miss the lowest arrangement, and the barriers have no image lowering or band bending", "the k-mesh is shifted to leave out the zone's centre, so states at a band's very edge aren't sampled; a negative barrier means that the Fermi level lies in the band, and its size is rough", "VASP supplied the band edges' small steps from the k-mesh to the true extrema, and the spin–orbit shift"], "caution": "Some of these results are doubtful; see the notes after them.", "electron_barrier_eV": 0.9, "hole_barrier_eV": 1.33, "hse06_band_gap_eV": 2.23, "interface_energy_J_per_m2": -0.46, "interface_energy_with_no_reservoir_J_per_m2": 0.19, "values_are": "means over the cells", "cells_without_a_result": 0, "barrier_standard_error_eV": 0.16, "barrier_standard_error_is": "from these cells' scatter", "chemical_potentials_against_the_elements_eV": {"Ga": -0.53, "P": -0.53, "Y": -0.75, "Sn": -1.25}, "cells": [{"contact_face": "(11-21)", "contact_strains_percent": [-0.7, -3.3], "area_angstrom2": 118.8, "formula": "Ga64P72Sn19Y41", "electron_barrier_eV": 1.06, "hole_barrier_eV": 1.17, "interface_energy_J_per_m2": -0.48, "rough_electron_barriers_at_the_semiconductors_upper_and_lower_faces_from_the_field_in_its_middle_eV": [1.16, 0.96], "k_mesh": [4, 4, 1], "largest_force_eV_per_angstrom": 0.048, "relaxation_settled": true, "thickest_mixed_layer_angstrom": 3.0, "contact_atoms": 60, "contact_atoms_over_3.6_angstrom_from_the_semiconductors": 30, "structure_from_the_learned_potential": {"lattice_angstrom": [[7.707, 7.707, 0.0], [-7.707, 7.707, 0.0], [-0.113, 1.56, 37.268]], "species": ["Y", "Sn", "Sn", "Sn", "Y", "Sn", "Y", "P", "Sn", "Sn", "Y", "Y", "Y", "Y", "Y", "P", "Y", "P", "P", "Y", "P", "P", "P", "Y", "P", "Y", "Ga", "Ga", "Ga", "Ga", "Ga", "Ga", "Ga", "Ga", "P", "P", "P", "P", "P", "P", "P", "P", "Ga", "Ga", "Ga", "Ga", "Ga", "Ga", "Ga", "Ga", "P", "P", "P", "P", "P", "P", "P", "P", "Ga", "Ga", "Ga", "Ga", "Ga", "Ga", "Ga", "Ga", "P", "P", "P", "P", "P", "P", "P", "P", "Ga", "Ga", "Ga", "Ga", "Ga", "Ga", "Ga", "Ga", "P", "P", "P", "P", "P", "P", "P", "P", "Ga", "Ga", "Ga", "Ga", "Ga", "Ga", "Ga", "Ga", "P", "P", "P", "P", "P", "P", "P", "P", "Ga", "Ga", "Ga", "Ga", "Ga", "Ga", "Ga", "Ga", "P", "P", "P", "P", "P", "P", "P", "P", "Ga", "Ga", "Ga", "Ga", "Ga", "Ga", "Ga", "Ga", "P", "P", "P", "P", "P", "P", "P", "P", "Ga", "Ga", "Ga", "Ga", "Ga", "Ga", "Ga", "Ga", "P", "Y", "P", "Y", "P", "P", "Sn", "P", "P", "Y", "P", "Y", "Y", "Y", "P", "Y", "Y", "Y", "Y", "Sn", "Sn", "Sn", "Y", "Y", "Sn", "Sn", "Sn", "Y", "Y", "Y", "Y", "Y", "Y", "Y", "Y", "Sn", "Sn", "Sn", "Y", "Y", "Sn", "Sn", "Sn", "Y", "Y", "Y", "Y", "Y", "Y", "Y"], "cartesian_positions_angstrom": [[-3.853, 6.835, -14.707], [-6.925, 6.863, -14.215], [-0.782, 6.866, -14.204], [3.855, 11.193, -14.086], [1.087, 9.346, -13.873], [3.854, 7.67, -13.913], [-1.091, 1.633, -13.875], [-3.862, 9.277, -13.316], [0.762, 4.272, -13.546], [-0.763, 11.982, -13.543], [-3.856, 12.085, -13.13], [2.016, 12.004, -11.708], [-2.013, 4.304, -11.716], [-1.85, 8.11, -11.527], [-5.873, 8.101, -11.53], [0.559, 9.614, -11.049], [1.984, 7.25, -11.439], [-3.853, 6.149, -10.452], [-0.565, 1.91, -11.056], [5.685, 7.275, -11.402], [0.193, 13.668, -10.238], [3.854, 9.599, -10.538], [3.836, 5.372, -10.411], [1.402, 3.726, -10.525], [-0.197, 5.954, -10.23], [-1.406, 11.44, -10.519], [-2.611, 9.446, -8.902], [2.041, 9.647, -9.058], [-2.039, 1.95, -9.058], [-2.042, 5.891, -8.745], [-5.109, 9.436, -8.904], [2.038, 13.597, -8.746], [5.863, 5.862, -8.646], [1.867, 5.854, -8.654], [1.946, 11.534, -7.588], [5.786, 7.836, -7.494], [-1.947, 3.831, -7.585], [-1.904, 11.482, -7.552], [-1.975, 7.759, -7.388], [1.905, 3.768, -7.552], [1.926, 7.827, -7.496], [-5.73, 7.755, -7.382], [7.72, 7.716, -6.102], [-0.029, 3.846, -6.151], [-3.855, 3.839, -6.152], [-3.849, 7.695, -6.03], [-3.853, 11.564, -6.158], [3.854, 7.722, -6.106], [-0.013, 7.716, -6.106], [0.03, 11.553, -6.152], [0.0, 1.927, -4.769], [0.0, 5.781, -4.769], [-3.854, 5.781, -4.769], [-3.854, 9.634, -4.769], [3.854, 5.781, -4.769], [3.854, 9.634, -4.769], [0.0, 9.634, -4.769], [0.0, 13.488, -4.769], [1.927, 13.488, -3.406], [1.927, 1.927, -3.406], [-1.927, 1.927, -3.406], [-1.927, 5.781, -3.406], [-1.927, 9.634, -3.406], [5.781, 5.781, -3.406], [1.927, 5.781, -3.406], [1.927, 9.634, -3.406], [-5.781, 7.708, -2.044], [1.927, 3.854, -2.044], [-1.927, 3.854, -2.044], [-1.927, 7.708, -2.044], [-1.927, 11.561, -2.044], [5.781, 7.708, -2.044], [1.927, 7.708, -2.044], [1.927, 11.561, -2.044], [-3.854, 3.854, -0.681], [-3.854, 7.708, -0.681], [7.708, 7.708, -0.681], [0.0, 3.854, -0.681], [0.0, 7.708, -0.681], [0.0, 11.561, -0.681], [-3.854, 11.561, -0.681], [3.854, 7.708, -0.681], [-3.854, 5.781, 0.681], [-3.854, 9.634, 0.681], [0.0, 1.927, 0.681], [0.0, 5.781, 0.681], [0.0, 9.634, 0.681], [0.0, 13.488, 0.681], [3.854, 5.781, 0.681], [3.854, 9.634, 0.681], [-1.927, 1.927, 2.044], [-1.927, 5.781, 2.044], [-5.781, 5.781, 2.044], [-5.781, 9.634, 2.044], [1.927, 5.781, 2.044], [1.927, 9.634, 2.044], [-1.927, 9.634, 2.044], [-1.927, 13.488, 2.044], [-1.927, 3.854, 3.406], [-1.927, 7.708, 3.406], [-5.781, 7.708, 3.406], [1.927, 3.854, 3.406], [1.927, 7.708, 3.406], [1.927, 11.561, 3.406], [-1.927, 11.561, 3.406], [5.781, 7.708, 3.406], [7.708, 7.708, 4.769], [0.0, 3.854, 4.769], [3.854, 11.561, 4.769], [-3.854, 7.708, 4.769], [-3.854, 11.561, 4.769], [3.854, 7.708, 4.769], [0.0, 7.708, 4.769], [0.0, 11.561, 4.769], [-0.024, 1.914, 6.094], [0.047, 5.794, 6.149], [-3.839, 5.769, 6.147], [-3.859, 9.62, 6.155], [3.82, 5.803, 6.159], [3.866, 9.635, 6.182], [0.023, 9.614, 6.085], [-0.053, 13.511, 6.133], [1.896, 13.496, 7.428], [-1.857, 9.542, 7.438], [-5.854, 9.597, 7.461], [5.725, 5.907, 7.518], [-1.882, 5.747, 7.486], [1.889, 9.565, 7.497], [-1.874, 1.941, 7.542], [1.944, 5.83, 7.605], [-1.969, 11.557, 8.675], [1.748, 11.58, 8.788], [1.932, 3.803, 8.841], [-5.779, 7.653, 8.832], [-1.642, 3.895, 8.894], [-1.82, 7.614, 8.903], [5.757, 7.786, 9.03], [1.938, 7.762, 9.042], [3.929, 11.078, 9.454], [-3.797, 8.413, 9.781], [-3.776, 10.833, 9.92], [3.837, 8.666, 10.178], [-0.325, 11.528, 10.2], [-7.638, 7.735, 10.26], [0.022, 7.704, 10.468], [1.343, 3.85, 11.117], [0.176, 13.436, 11.558], [2.117, 11.173, 11.699], [-0.321, 9.712, 11.719], [-1.802, 3.736, 11.767], [0.205, 1.731, 11.895], [3.596, 3.823, 12.073], [0.382, 5.929, 12.556], [3.757, 9.05, 12.641], [-3.882, 5.138, 12.801], [3.67, 6.247, 13.106], [-1.276, 13.671, 13.199], [-5.981, 6.622, 13.801], [-2.104, 10.613, 13.794], [1.151, 8.709, 13.89], [-3.996, 8.548, 13.938], [1.822, 2.771, 13.97], [6.248, 8.673, 13.977], [-2.171, 6.63, 14.175], [3.744, 11.148, 15.038], [0.734, 11.417, 15.394], [-0.948, 3.722, 15.401], [3.721, 7.816, 15.871], [1.141, 6.028, 15.889], [-1.356, 13.714, 15.944], [3.73, 4.219, 16.055], [-0.893, 8.33, 16.425], [-7.008, 8.289, 16.405], [-3.968, 8.528, 16.742], [-2.083, 5.264, 17.771], [1.878, 12.995, 17.736], [-1.44, 11.087, 17.781], [1.212, 3.376, 17.772], [1.868, 9.203, 17.818], [5.614, 9.182, 17.811], [3.739, 5.969, 18.807], [0.71, 6.186, 19.112], [-0.93, 13.873, 19.137], [-3.965, 10.299, 19.589], [-1.377, 8.48, 19.703], [-6.546, 8.464, 19.682], [-3.96, 6.657, 19.727], [-0.906, 3.011, 20.194], [0.687, 10.734, 20.199], [3.746, 10.921, 20.524], [5.6, 7.766, 21.465], [1.883, 7.765, 21.468], [-1.504, 5.789, 21.464], [1.286, 13.499, 21.473], [1.912, 3.912, 21.669], [-2.141, 11.629, 21.67]]}, "structure_relaxed_in_r2scan": {"lattice_angstrom": [[7.707, 7.707, 0.0], [-7.707, 7.707, 0.0], [-0.124, 1.661, 37.277]], "species": ["Y", "Sn", "Sn", "Sn", "Y", "Sn", "Y", "P", "Sn", "Sn", "Y", "Y", "Y", "Y", "Y", "P", "Y", "P", "P", "Y", "P", "P", "P", "Y", "P", "Y", "Ga", "Ga", "Ga", "Ga", "Ga", "Ga", "Ga", "Ga", "P", "P", "P", "P", "P", "P", "P", "P", "Ga", "Ga", "Ga", "Ga", "Ga", "Ga", "Ga", "Ga", "P", "P", "P", "P", "P", "P", "P", "P", "Ga", "Ga", "Ga", "Ga", "Ga", "Ga", "Ga", "Ga", "P", "P", "P", "P", "P", "P", "P", "P", "Ga", "Ga", "Ga", "Ga", "Ga", "Ga", "Ga", "Ga", "P", "P", "P", "P", "P", "P", "P", "P", "Ga", "Ga", "Ga", "Ga", "Ga", "Ga", "Ga", "Ga", "P", "P", "P", "P", "P", "P", "P", "P", "Ga", "Ga", "Ga", "Ga", "Ga", "Ga", "Ga", "Ga", "P", "P", "P", "P", "P", "P", "P", "P", "Ga", "Ga", "Ga", "Ga", "Ga", "Ga", "Ga", "Ga", "P", "P", "P", "P", "P", "P", "P", "P", "Ga", "Ga", "Ga", "Ga", "Ga", "Ga", "Ga", "Ga", "P", "Y", "P", "Y", "P", "P", "Sn", "P", "P", "Y", "P", "Y", "Y", "Y", "P", "Y", "Y", "Y", "Y", "Sn", "Sn", "Sn", "Y", "Y", "Sn", "Sn", "Sn", "Y", "Y", "Y", "Y", "Y", "Y", "Y", "Y", "Sn", "Sn", "Sn", "Y", "Y", "Sn", "Sn", "Sn", "Y", "Y", "Y", "Y", "Y", "Y", "Y"], "cartesian_positions_angstrom": [[-3.853, 6.789, -14.771], [-6.911, 6.868, -14.346], [-0.798, 6.868, -14.346], [3.857, 11.064, -14.139], [1.164, 9.218, -13.813], [3.852, 7.486, -13.792], [-1.166, 1.512, -13.812], [-3.851, 9.212, -13.438], [0.744, 4.083, -13.546], [-0.742, 11.797, -13.542], [-3.852, 12.013, -13.052], [2.087, 11.994, -11.761], [-2.08, 4.293, -11.764], [-1.836, 8.165, -11.623], [-5.871, 8.167, -11.627], [0.595, 9.664, -11.028], [2.072, 7.319, -11.098], [-3.852, 6.168, -10.422], [-0.594, 1.957, -11.028], [5.642, 7.315, -11.103], [0.36, 13.731, -10.581], [3.854, 9.691, -10.395], [3.856, 5.266, -10.439], [1.317, 3.825, -10.485], [-0.354, 6.025, -10.577], [-1.314, 11.533, -10.484], [-2.596, 9.469, -8.919], [1.995, 9.712, -8.996], [-1.993, 2.005, -8.998], [-1.973, 5.906, -8.864], [-5.112, 9.468, -8.919], [1.975, 13.614, -8.864], [5.608, 5.791, -8.618], [2.106, 5.789, -8.617], [1.918, 11.594, -7.572], [5.772, 7.809, -7.503], [-1.917, 3.886, -7.572], [-1.936, 11.445, -7.519], [-1.959, 7.737, -7.436], [1.936, 3.736, -7.519], [1.937, 7.807, -7.503], [-5.748, 7.737, -7.436], [7.725, 7.712, -6.133], [-0.008, 3.851, -6.152], [-3.853, 3.848, -6.17], [-3.853, 7.688, -6.08], [-3.853, 11.552, -6.136], [3.854, 7.735, -6.112], [-0.017, 7.712, -6.133], [0.008, 11.558, -6.152], [0.0, 1.927, -4.769], [0.0, 5.781, -4.769], [-3.854, 5.781, -4.769], [-3.854, 9.634, -4.769], [3.854, 5.781, -4.769], [3.854, 9.634, -4.769], [0.0, 9.634, -4.769], [0.0, 13.488, -4.769], [1.927, 13.488, -3.406], [1.927, 1.927, -3.406], [-1.927, 1.927, -3.406], [-1.927, 5.781, -3.406], [-1.927, 9.634, -3.406], [5.781, 5.781, -3.406], [1.927, 5.781, -3.406], [1.927, 9.634, -3.406], [-5.781, 7.708, -2.044], [1.927, 3.854, -2.044], [-1.927, 3.854, -2.044], [-1.927, 7.708, -2.044], [-1.927, 11.561, -2.044], [5.781, 7.708, -2.044], [1.927, 7.708, -2.044], [1.927, 11.561, -2.044], [-3.854, 3.854, -0.681], [-3.854, 7.708, -0.681], [7.708, 7.708, -0.681], [0.0, 3.854, -0.681], [0.0, 7.708, -0.681], [0.0, 11.561, -0.681], [-3.854, 11.561, -0.681], [3.854, 7.708, -0.681], [-3.854, 5.781, 0.681], [-3.854, 9.634, 0.681], [0.0, 1.927, 0.681], [0.0, 5.781, 0.681], [0.0, 9.634, 0.681], [0.0, 13.488, 0.681], [3.854, 5.781, 0.681], [3.854, 9.634, 0.681], [-1.927, 1.927, 2.044], [-1.927, 5.781, 2.044], [-5.781, 5.781, 2.044], [-5.781, 9.634, 2.044], [1.927, 5.781, 2.044], [1.927, 9.634, 2.044], [-1.927, 9.634, 2.044], [-1.927, 13.488, 2.044], [-1.927, 3.854, 3.406], [-1.927, 7.708, 3.406], [-5.781, 7.708, 3.406], [1.927, 3.854, 3.406], [1.927, 7.708, 3.406], [1.927, 11.561, 3.406], [-1.927, 11.561, 3.406], [5.781, 7.708, 3.406], [7.708, 7.708, 4.769], [0.0, 3.854, 4.769], [3.854, 11.561, 4.769], [-3.854, 7.708, 4.769], [-3.854, 11.561, 4.769], [3.854, 7.708, 4.769], [0.0, 7.708, 4.769], [0.0, 11.561, 4.769], [-0.017, 1.912, 6.086], [0.04, 5.793, 6.145], [-3.834, 5.78, 6.142], [-3.862, 9.626, 6.155], [3.816, 5.801, 6.159], [3.869, 9.631, 6.164], [0.019, 9.615, 6.078], [-0.043, 13.51, 6.128], [1.904, 13.502, 7.44], [-1.858, 9.562, 7.446], [-5.858, 9.62, 7.474], [5.731, 5.904, 7.517], [-1.882, 5.739, 7.506], [1.892, 9.577, 7.487], [-1.871, 1.944, 7.532], [1.93, 5.835, 7.616], [-1.954, 11.573, 8.688], [1.786, 11.567, 8.761], [1.93, 3.819, 8.869], [-5.785, 7.676, 8.838], [-1.644, 3.863, 8.864], [-1.807, 7.635, 8.903], [5.761, 7.777, 9.005], [1.949, 7.772, 9.02], [3.934, 11.255, 9.66], [-3.792, 8.445, 9.781], [-3.769, 10.876, 9.926], [3.845, 8.75, 10.152], [-0.248, 11.574, 10.156], [-7.652, 7.76, 10.265], [0.037, 7.792, 10.454], [1.259, 3.823, 11.131], [0.202, 13.475, 11.571], [2.156, 11.28, 11.732], [-0.289, 9.779, 11.709], [-1.896, 3.744, 11.777], [0.174, 1.743, 11.917], [3.545, 3.868, 12.06], [0.36, 5.995, 12.51], [3.758, 9.1, 12.67], [-3.883, 5.164, 12.938], [3.704, 6.315, 13.079], [-1.269, 13.735, 13.186], [-5.955, 6.625, 13.864], [-2.157, 10.619, 13.792], [1.142, 8.75, 13.875], [-3.984, 8.552, 13.888], [1.847, 2.763, 13.994], [6.23, 8.726, 14.004], [-2.194, 6.615, 14.286], [3.723, 11.188, 15.128], [0.686, 11.452, 15.38], [-0.936, 3.748, 15.412], [3.706, 7.857, 15.843], [1.142, 6.057, 15.872], [-1.391, 13.737, 15.943], [3.723, 4.196, 16.072], [-0.892, 8.337, 16.464], [-7.031, 8.296, 16.445], [-3.99, 8.541, 16.731], [-2.11, 5.266, 17.8], [1.879, 13.004, 17.749], [-1.422, 11.101, 17.782], [1.182, 3.4, 17.796], [1.881, 9.224, 17.841], [5.585, 9.19, 17.84], [3.724, 5.993, 18.808], [0.688, 6.214, 19.081], [-0.937, 13.894, 19.115], [-3.979, 10.322, 19.55], [-1.425, 8.481, 19.689], [-6.527, 8.464, 19.671], [-3.978, 6.627, 19.793], [-0.914, 2.996, 20.228], [0.667, 10.715, 20.233], [3.731, 10.904, 20.553], [5.584, 7.739, 21.497], [1.877, 7.736, 21.492], [-1.445, 5.796, 21.495], [1.206, 13.506, 21.504], [1.912, 3.905, 21.682], [-2.161, 11.625, 21.675]]}}, {"contact_face": "(10-11)", "contact_strains_percent": [4.0, -6.0], "area_angstrom2": 89.1, "formula": "Ga54P59Sn14Y28", "electron_barrier_eV": 0.74, "hole_barrier_eV": 1.49, "interface_energy_J_per_m2": -0.44, "depth_of_the_deepest_atom_whose_bonding_differs_from_the_bulks_angstrom": 4.0, "k_mesh": [4, 4, 1], "largest_force_eV_per_angstrom": 0.186, "relaxation_settled": true, "thickest_mixed_layer_angstrom": 3.4, "contact_atoms": 42, "contact_atoms_over_3.6_angstrom_from_the_semiconductors": 15, "structure_from_the_learned_potential": {"lattice_angstrom": [[3.854, 7.707, 0.0], [-7.707, 7.707, 0.0], [-2.372, -2.77, 38.512]], "species": ["Sn", "Sn", "Y", "Sn", "Sn", "P", "Y", "Y", "Y", "P", "Y", "Y", "Y", "P", "P", "P", "P", "Ga", "Ga", "Ga", "Ga", "Y", "Ga", "Ga", "P", "P", "P", "P", "P", "P", "Ga", "Ga", "Ga", "Ga", "Ga", "Ga", "P", "P", "P", "P", "P", "P", "Ga", "Ga", "Ga", "Ga", "Ga", "Ga", "P", "P", "P", "P", "P", "P", "Ga", "Ga", "Ga", "Ga", "Ga", "Ga", "P", "P", "P", "P", "P", "P", "Ga", "Ga", "Ga", "Ga", "Ga", "Ga", "P", "P", "P", "P", "P", "P", "Ga", "Ga", "Ga", "Ga", "Ga", "Ga", "P", "P", "P", "P", "P", "P", "Ga", "Ga", "Ga", "Ga", "Ga", "Ga", "P", "P", "P", "P", "P", "P", "Ga", "Ga", "Ga", "Ga", "Ga", "Ga", "P", "P", "P", "P", "P", "P", "Ga", "Ga", "Y", "Ga", "Ga", "Ga", "Ga", "P", "P", "P", "Y", "Y", "Y", "P", "Y", "P", "Y", "Y", "Sn", "Sn", "Sn", "Y", "Sn", "Y", "Y", "Sn", "Y", "Y", "Sn", "Y", "Sn", "Y", "Y", "Sn", "Y", "Sn", "Y", "Y", "Sn", "Y", "Y"], "cartesian_positions_angstrom": [[-4.198, 11.425, -17.84], [-1.551, 7.886, -16.54], [1.675, 8.267, -16.369], [-6.276, 7.756, -16.268], [-2.172, 3.431, -15.852], [-2.007, 11.522, -14.982], [-4.032, 5.864, -14.706], [-4.027, 9.547, -14.746], [-0.334, 5.677, -14.456], [1.616, 3.678, -14.239], [-4.181, 13.201, -15.021], [-0.32, 9.681, -13.84], [-0.213, 1.82, -13.578], [1.71, 7.476, -13.457], [-2.239, 3.915, -13.119], [-2.166, 7.658, -13.118], [-5.711, 7.566, -13.08], [-2.67, 11.777, -12.658], [-0.125, 7.579, -11.686], [-3.93, 7.653, -11.484], [-0.393, 11.673, -11.533], [-5.42, 11.654, -11.57], [-7.534, 7.386, -11.574], [-1.161, 3.89, -11.048], [0.083, 1.88, -10.459], [-3.841, 13.36, -10.108], [0.106, 5.758, -10.25], [-0.015, 9.587, -10.36], [-3.878, 9.683, -10.325], [-3.841, 5.765, -10.106], [1.951, 9.641, -8.981], [-1.963, 9.629, -8.931], [1.992, 5.856, -8.726], [-1.903, 13.473, -8.756], [-1.885, 5.781, -8.791], [-5.711, 9.58, -8.861], [1.909, 3.835, -7.503], [-1.898, 3.814, -7.522], [1.917, 7.788, -7.48], [-5.801, 7.714, -7.466], [-1.917, 11.513, -7.49], [-1.924, 7.738, -7.508], [-0.009, 0.011, -6.1], [0.0, 3.844, -6.112], [-0.018, 7.725, -6.113], [-3.841, 3.844, -6.125], [-3.85, 7.714, -6.118], [-3.848, 11.551, -6.122], [0.0, 1.927, -4.769], [0.0, 5.781, -4.769], [0.0, 9.634, -4.769], [-3.854, 5.781, -4.769], [-3.854, 9.634, -4.769], [-3.854, 13.488, -4.769], [-5.781, 5.781, -3.406], [-5.781, 9.634, -3.406], [1.927, 5.781, -3.406], [-1.927, 1.927, -3.406], [-1.927, 5.781, -3.406], [-1.927, 9.634, -3.406], [-5.781, 7.708, -2.044], [1.927, 3.854, -2.044], [1.927, 7.708, -2.044], [-1.927, 3.854, -2.044], [-1.927, 7.708, -2.044], [-1.927, 11.561, -2.044], [-3.854, 3.854, -0.681], [-3.854, 7.708, -0.681], [-3.854, 11.561, -0.681], [0.0, 0.0, -0.681], [0.0, 3.854, -0.681], [0.0, 7.708, -0.681], [-3.854, 5.781, 0.681], [-3.854, 9.634, 0.681], [-3.854, 13.488, 0.681], [0.0, 1.927, 0.681], [0.0, 5.781, 0.681], [0.0, 9.634, 0.681], [1.927, 9.634, 2.044], [-1.927, 5.781, 2.044], [-1.927, 9.634, 2.044], [-5.781, 5.781, 2.044], [-5.781, 9.634, 2.044], [1.927, 5.781, 2.044], [-1.927, 3.854, 3.406], [-1.927, 7.708, 3.406], [-1.927, 11.561, 3.406], [-5.781, 7.708, 3.406], [1.927, 3.854, 3.406], [1.927, 7.708, 3.406], [0.0, 0.0, 4.769], [0.0, 3.854, 4.769], [0.0, 7.708, 4.769], [-3.854, 3.854, 4.769], [-3.854, 7.708, 4.769], [-3.854, 11.561, 4.769], [0.004, 1.937, 6.173], [0.051, 5.758, 6.159], [0.038, 9.647, 6.125], [-3.845, 5.77, 6.139], [-3.926, 9.652, 6.138], [-3.878, 13.473, 6.136], [-1.939, 9.69, 7.356], [-1.87, 5.843, 7.449], [-5.82, 5.851, 7.442], [1.966, 5.681, 7.566], [-1.912, 2.016, 7.557], [-5.819, 9.636, 7.594], [1.907, 7.709, 8.807], [-2.092, 7.812, 8.765], [-1.812, 11.599, 8.816], [1.861, 3.802, 9.065], [-5.69, 7.672, 8.996], [-1.781, 3.95, 9.193], [0.046, 10.357, 9.709], [-0.155, 7.525, 9.954], [-3.7, 5.94, 9.992], [3.828, 7.574, 10.068], [-3.727, 11.198, 10.052], [0.074, 5.043, 10.464], [-3.58, 8.889, 11.309], [-3.827, 13.144, 11.449], [-0.158, 9.182, 11.832], [-0.012, 1.512, 11.99], [1.808, 7.257, 12.292], [-2.014, 3.36, 12.529], [-5.772, 7.302, 12.307], [-3.905, 5.338, 12.721], [-5.693, 11.122, 12.358], [0.053, 5.189, 12.99], [-2.021, 11.133, 12.778], [-1.845, 7.223, 13.197], [-3.843, 13.465, 14.293], [0.613, 8.94, 14.944], [-4.254, 8.872, 14.641], [-0.002, 1.135, 14.85], [-1.926, 4.115, 15.63], [0.977, 6.039, 15.718], [-4.682, 5.851, 15.467], [0.5, 3.288, 17.003], [-3.939, 11.361, 16.394], [-1.874, 8.316, 16.907], [-0.769, 11.154, 17.456], [2.099, 9.061, 18.056], [-3.883, 14.286, 17.229], [-2.275, 5.092, 18.638], [-5.428, 8.524, 17.844], [-0.099, 7.133, 19.356], [1.618, 4.256, 19.588], [-3.258, 10.367, 19.17], [-2.51, 13.3, 19.956], [-0.368, 10.195, 20.373], [-1.147, 2.942, 20.8], [-3.442, 7.983, 21.059], [2.224, 7.796, 21.676]]}, "structure_relaxed_in_r2scan": {"lattice_angstrom": [[3.854, 7.707, 0.0], [-7.707, 7.707, 0.0], [-2.301, -2.683, 38.489]], "species": ["Sn", "Sn", "Y", "Sn", "Sn", "P", "Y", "Y", "Y", "P", "Y", "Y", "Y", "P", "P", "P", "P", "Ga", "Ga", "Ga", "Ga", "Y", "Ga", "Ga", "P", "P", "P", "P", "P", "P", "Ga", "Ga", "Ga", "Ga", "Ga", "Ga", "P", "P", "P", "P", "P", "P", "Ga", "Ga", "Ga", "Ga", "Ga", "Ga", "P", "P", "P", "P", "P", "P", "Ga", "Ga", "Ga", "Ga", "Ga", "Ga", "P", "P", "P", "P", "P", "P", "Ga", "Ga", "Ga", "Ga", "Ga", "Ga", "P", "P", "P", "P", "P", "P", "Ga", "Ga", "Ga", "Ga", "Ga", "Ga", "P", "P", "P", "P", "P", "P", "Ga", "Ga", "Ga", "Ga", "Ga", "Ga", "P", "P", "P", "P", "P", "P", "Ga", "Ga", "Ga", "Ga", "Ga", "Ga", "P", "P", "P", "P", "P", "P", "Ga", "Ga", "Y", "Ga", "Ga", "Ga", "Ga", "P", "P", "P", "Y", "Y", "Y", "P", "Y", "P", "Y", "Y", "Sn", "Sn", "Sn", "Y", "Sn", "Y", "Y", "Sn", "Y", "Y", "Sn", "Y", "Sn", "Y", "Y", "Sn", "Y", "Sn", "Y", "Y", "Sn", "Y", "Y"], "cartesian_positions_angstrom": [[-4.237, 11.409, -17.879], [-1.574, 7.858, -16.646], [1.664, 8.215, -16.396], [-6.283, 7.666, -16.349], [-2.169, 3.395, -15.792], [-2.093, 11.466, -14.925], [-4.045, 5.826, -14.727], [-4.054, 9.422, -14.749], [-0.366, 5.659, -14.478], [1.602, 3.57, -14.205], [-4.278, 13.118, -15.101], [-0.338, 9.64, -13.831], [-0.212, 1.614, -13.523], [1.558, 7.453, -13.722], [-2.209, 3.886, -13.092], [-2.252, 7.629, -13.188], [-5.756, 7.335, -12.996], [-2.584, 12.378, -12.658], [-0.126, 7.543, -11.767], [-3.955, 7.64, -11.494], [-0.388, 11.713, -11.542], [-5.437, 11.725, -11.545], [-7.87, 7.372, -11.567], [-1.179, 3.903, -10.986], [0.124, 1.933, -10.411], [-3.826, 13.351, -10.042], [0.122, 5.786, -10.251], [-0.038, 9.587, -10.415], [-3.884, 9.698, -10.354], [-3.821, 5.778, -10.084], [1.95, 9.635, -9.03], [-1.963, 9.637, -8.978], [2.003, 5.826, -8.703], [-1.89, 13.488, -8.751], [-1.862, 5.794, -8.797], [-5.718, 9.621, -8.885], [1.921, 3.83, -7.466], [-1.897, 3.81, -7.532], [1.907, 7.791, -7.489], [-5.797, 7.736, -7.469], [-1.908, 11.51, -7.494], [-1.925, 7.754, -7.511], [-0.014, 0.013, -6.124], [-0.003, 3.837, -6.123], [-0.017, 7.728, -6.128], [-3.834, 3.841, -6.144], [-3.853, 7.717, -6.133], [-3.84, 11.551, -6.131], [0.0, 1.927, -4.769], [0.0, 5.781, -4.769], [0.0, 9.634, -4.769], [-3.854, 5.781, -4.769], [-3.854, 9.634, -4.769], [-3.854, 13.488, -4.769], [-5.781, 5.781, -3.406], [-5.781, 9.634, -3.406], [1.927, 5.781, -3.406], [-1.927, 1.927, -3.406], [-1.927, 5.781, -3.406], [-1.927, 9.634, -3.406], [-5.781, 7.708, -2.044], [1.927, 3.854, -2.044], [1.927, 7.708, -2.044], [-1.927, 3.854, -2.044], [-1.927, 7.708, -2.044], [-1.927, 11.561, -2.044], [-3.854, 3.854, -0.681], [-3.854, 7.708, -0.681], [-3.854, 11.561, -0.681], [0.0, 0.0, -0.681], [0.0, 3.854, -0.681], [0.0, 7.708, -0.681], [-3.854, 5.781, 0.681], [-3.854, 9.634, 0.681], [-3.854, 13.488, 0.681], [0.0, 1.927, 0.681], [0.0, 5.781, 0.681], [0.0, 9.634, 0.681], [1.927, 9.634, 2.044], [-1.927, 5.781, 2.044], [-1.927, 9.634, 2.044], [-5.781, 5.781, 2.044], [-5.781, 9.634, 2.044], [1.927, 5.781, 2.044], [-1.927, 3.854, 3.406], [-1.927, 7.708, 3.406], [-1.927, 11.561, 3.406], [-5.781, 7.708, 3.406], [1.927, 3.854, 3.406], [1.927, 7.708, 3.406], [0.0, 0.0, 4.769], [0.0, 3.854, 4.769], [0.0, 7.708, 4.769], [-3.854, 3.854, 4.769], [-3.854, 7.708, 4.769], [-3.854, 11.561, 4.769], [-0.015, 1.928, 6.182], [0.063, 5.759, 6.148], [0.046, 9.643, 6.105], [-3.849, 5.774, 6.132], [-3.936, 9.647, 6.124], [-3.875, 13.474, 6.119], [-1.941, 9.705, 7.331], [-1.87, 5.822, 7.442], [-5.825, 5.833, 7.455], [1.979, 5.652, 7.577], [-1.945, 1.99, 7.611], [-5.824, 9.605, 7.607], [1.88, 7.662, 8.83], [-2.101, 7.817, 8.705], [-1.81, 11.594, 8.795], [1.892, 3.766, 9.046], [-5.69, 7.645, 8.994], [-1.72, 3.999, 9.16], [0.101, 10.298, 9.557], [-0.225, 7.472, 9.984], [-3.639, 5.935, 9.983], [3.825, 7.516, 10.042], [-3.718, 11.186, 10.062], [0.098, 5.02, 10.47], [-3.508, 8.919, 11.31], [-3.839, 13.119, 11.456], [-0.133, 9.262, 11.723], [-0.035, 1.523, 12.0], [1.772, 7.263, 12.203], [-2.034, 3.367, 12.667], [-5.78, 7.328, 12.205], [-3.92, 5.362, 12.661], [-5.744, 11.122, 12.453], [0.022, 5.195, 12.962], [-1.984, 11.104, 12.769], [-1.798, 7.253, 13.158], [-3.846, 13.46, 14.198], [0.617, 9.105, 14.868], [-4.236, 8.91, 14.563], [-0.016, 1.058, 14.812], [-1.805, 5.151, 15.721], [1.076, 6.212, 15.668], [-4.733, 5.881, 15.401], [0.462, 3.389, 16.779], [-3.968, 11.404, 16.339], [-1.816, 8.334, 16.822], [-0.817, 11.247, 17.453], [2.038, 9.184, 17.936], [-3.928, 14.339, 17.252], [-2.4, 5.255, 18.747], [-5.432, 8.609, 17.789], [-0.037, 7.187, 19.332], [1.657, 4.334, 19.451], [-3.222, 10.41, 19.102], [-2.436, 13.35, 19.873], [-0.344, 10.217, 20.333], [-1.1, 2.968, 20.71], [-3.431, 8.077, 21.062], [2.28, 7.827, 21.639]]}}], "notes_on_the_results": {"notes": ["in cells 1 and 2 the two interfaces together are rich in the semiconductor's anions, as the search could choose among a face's endings and add atoms; a real contact with fewer to draw on could have another barrier", "in all of its cells the two crystals have mixed, so the interface isn't abrupt: the barrier there is that of the mixed layer found, and not of the contact's own crystal and face, and the interface energy includes the heat of that reaction, as far as this thin cell and short search let it go", "the search could add or remove atoms at the chemical potentials given, as if from a reservoir, and the interface energy includes what that gained; had the two crystals been their only source, with pure elements left over, the same cells would give 0.19 J/m², or less if those elements reacted in turn"]}, "run_times": ["structure search with the learned potential PET-MAD, 2 runs (155 to 196 atoms): 702 to 960 s each on 16 vCPUs (AMD EPYC).", "r²SCAN relaxation in our DFT code, 2 runs (155 to 196 atoms): 405 to 682 s each on 16 vCPUs (AMD EPYC).", "r²SCAN single point in our DFT code (196 atoms): 514 s on 60 vCPUs (AMD EPYC).", "r²SCAN single point in our DFT code (155 atoms): 110 s on 60 vCPUs (AMD EPYC)."]}